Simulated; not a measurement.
{"material": "amorphous SiO₂/largely crystalline HfO₂ with an oxide layer of 75% V and 25% Ta", "family": "dipole layers between amorphous silica and largely crystalline hafnia", "design": {"dopant": "Ta", "codopant": "V", "share": 75}, "added_cations_1e14_per_cm2": {"Ta": 1.81, "V": 5.44}, "method": "Learned potentials made this structure. NEP89 quenched the two films, and PET-MAD relaxed them, and then, with every mass set to 25 u, melted the middle of the stack at 5000 K, held it at 3200 K for 4.5 ps, cooled it to 1400 K in 9 ps and then to 100 K, and relaxed it. r²SCAN at 500 eV (PAW, Γ point, dipole correction) then relaxed it for up to 12 steps, towards 0.12 eV/Å. Atoms tagged 0 stayed where the potentials put them, and those tagged 2 moved as one body. The undoped stacks' and crystalline oxides' values were calculated beforehand in the DFT code, with the same PAW files. A threshold shift is the vacuum step of a blank, which is the same stack with a layer of HfO₂, less this stack's.", "check_against_measurements": "This method missed its check: for six elements, differences between mean shifts were 0.32 V off, where 0.25 was allowed and predicting no change gives 0.44. That supports a large change's direction, and not its size. The other quantities are unchecked. No measured shift was compared for V.", "limits": "There is no silicon channel, gate metal or fixed charge, and the layer was put at the interface by hand. The potentials have no explicit long-range electrostatics. PET-MAD's energies favour large dipoles more than r²SCAN's do, so it probably exaggerates differences between layers. The slab's free faces can set its gap. The melt's height is fixed by an assumed volume for each oxide, which the added thickness mostly repeats.", "note": "This is one small glass. Its step scatters from glass to glass by 0.6 to 1.2 V, depending on the layer, so only the mean of many is a prediction. A state's shares are as the DFT code divides it among the atoms, and another division would give other shares.", "zero_of_the_shifts": "The blank only adds HfO₂ to HfO₂, which should shift nothing, yet its vacuum step lies 0.26 ± 0.05 V from that of the stack with no layer, for an unknown cause. So the zero of these shifts is unsure by about that much, and those from the blank were mostly more negative than the measured ones.", "threshold_shift_of_all_cells_V": {"mean": -0.383, "standard_error": 0.068, "cells": 124, "mean_from_the_stack_with_no_layer": -0.123}, "r2SCAN": {"vacuum_step_hafnia_less_silica_eV": -1.316, "slab_gap_eV": 1.944, "highest_filled_state_shares": {"O": 0.94, "Si": 0.0, "Hf": 0.06, "V": 0.0, "Ta": 0.0}, "lowest_empty_state_shares": {"O": 0.24, "Si": 0.0, "Hf": 0.02, "V": 0.74, "Ta": 0.01}, "threshold_shift_V": 0.769, "largest_force_left_eV_per_angstrom": 0.09, "dopants": {"Ta": {"effective_coordination_number": 5.86, "oxygen_bond_angstrom": 1.989, "share_of_its_oxygens_on_Si": 0.25, "share_of_its_oxygens_on_Hf": 0.33}, "V": {"effective_coordination_number": 3.96, "oxygen_bond_angstrom": 1.72, "share_of_its_oxygens_on_Si": 0.17, "share_of_its_oxygens_on_Hf": 0.52}}, "Si_O_Si_bridges": 44, "oxygens_on_one_Si": 8, "O_O_bonds": 0}, "structure_from_the_learned_potentials": {"cell_angstrom": [10.5, 10.5, 30.0], "elements": "O O Si Si O O O O O Si O O O Si Si Si O O Si O Si O O Si O Si O Si O O O O O O O Si Si O Si O Si Si Si O O O Si Si O Si O O O O Si O O Si O O O O O O Si O O O O O Si O Hf O O O O Hf Hf Hf O O O O O Hf O Hf O Hf O O O O Hf Hf O O Hf O O O Hf Hf Hf O O O O Hf O O Hf O O Hf Hf O O O O O O O O Hf O Hf O O O O Hf O O O Hf Hf O Hf O O Hf O O O O V O O O O O O O O O O O V Ta O O O O V Ta V O V O V", "tags": "0101110001010011111010110011101101100000001000010100000110111011010100112212122211112121211122221212111212221122211211221221111211121221222112121111111111111111111111111111", "positions_angstrom": [[4.548, 9.423, 6.259], [9.74, 3.742, 9.326], [1.286, 8.733, 8.868], [1.375, 0.951, 9.881], [8.718, 3.654, 17.639], [2.932, 1.142, 10.32], [8.358, 1.677, 8.429], [8.595, 7.397, 7.722], [8.01, 4.345, 7.534], [4.165, 6.748, 10.199], [7.079, 8.586, 5.769], [0.415, 1.477, 11.095], [4.397, 6.359, 8.646], [4.321, 5.8, 7.149], [6.006, 8.659, 11.609], [1.3, 8.984, 13.242], [8.99, 8.777, 9.831], [4.602, 5.722, 11.403], [9.65, 4.857, 10.506], [0.946, 1.65, 8.411], [9.367, 7.396, 9.109], [2.76, 8.645, 8.18], [6.756, 9.933, 10.908], [4.874, 2.763, 12.485], [8.089, 6.135, 5.543], [7.242, 4.876, 6.19], [4.493, 1.275, 12.967], [4.291, 1.844, 9.761], [5.76, 1.226, 9.544], [6.336, 0.711, 5.287], [5.015, 8.076, 10.489], [2.588, 7.023, 10.451], [6.229, 2.314, 7.326], [4.889, 7.132, 16.831], [2.424, 6.013, 12.848], [0.662, 1.818, 6.8], [0.393, 9.435, 6.193], [3.767, 2.085, 8.261], [6.037, 2.273, 5.729], [2.039, 2.406, 6.224], [8.977, 3.139, 7.998], [6.831, 1.205, 8.327], [10.147, 0.8, 12.374], [0.237, 0.528, 5.894], [6.647, 10.227, 7.706], [4.456, 2.57, 5.588], [3.451, 2.866, 6.844], [8.192, 9.196, 11.144], [1.895, 8.942, 5.751], [1.526, 6.566, 11.602], [9.952, 2.892, 6.715], [6.951, 3.549, 5.217], [3.434, 4.455, 7.126], [9.718, 8.455, 5.6], [8.378, 7.651, 6.135], [4.61, 2.962, 10.892], [0.584, 5.365, 11.081], [3.227, 8.516, 6.606], [9.102, 10.158, 11.986], [0.758, 7.911, 12.116], [0.606, 10.441, 13.343], [3.613, 6.975, 6.279], [3.916, 3.856, 13.197], [3.943, 9.186, 15.629], [6.135, 9.835, 6.209], [8.853, 6.128, 9.931], [0.512, 7.299, 9.044], [7.46, 7.893, 11.871], [0.296, 9.447, 7.806], [5.799, 5.492, 6.583], [3.941, 5.435, 12.871], [1.262, 9.823, 10.038], [1.362, 0.209, 23.253], [5.196, 8.963, 22.774], [10.383, 5.535, 16.089], [10.493, 0.212, 24.726], [1.103, 7.236, 20.988], [9.199, 1.958, 24.353], [1.361, 7.209, 23.252], [9.199, 8.957, 24.356], [6.465, 5.494, 19.051], [2.775, 5.682, 15.83], [9.034, 0.459, 20.735], [0.541, 9.64, 18.917], [5.242, 7.212, 24.732], [7.531, 7.315, 19.361], [8.053, 0.208, 24.781], [6.624, 3.777, 17.697], [2.473, 1.959, 22.969], [10.15, 5.549, 20.573], [10.102, 8.276, 16.754], [7.858, 2.065, 10.972], [10.494, 7.211, 24.726], [8.053, 3.709, 24.78], [3.946, 8.957, 24.357], [6.61, 7.209, 23.258], [3.854, 0.211, 20.94], [10.446, 5.464, 22.769], [1.222, 7.002, 16.12], [7.721, 1.959, 22.97], [1.048, 5.446, 19.003], [3.922, 7.144, 20.935], [5.257, 1.808, 20.62], [1.361, 3.709, 23.252], [5.197, 5.487, 20.64], [8.053, 7.208, 24.783], [5.242, 0.21, 24.73], [7.722, 5.46, 22.969], [6.41, 3.094, 12.95], [2.311, 0.406, 19.653], [7.724, 8.958, 22.97], [5.242, 3.71, 24.732], [3.945, 5.458, 24.358], [0.826, 1.926, 19.261], [5.923, 3.694, 21.207], [3.946, 1.957, 24.359], [4.949, 8.991, 20.72], [6.128, 2.399, 18.934], [10.447, 8.963, 22.769], [5.195, 5.463, 22.775], [9.005, 7.316, 20.825], [10.493, 3.71, 24.724], [2.801, 3.71, 24.78], [6.418, 7.228, 21.097], [2.093, 2.805, 17.14], [10.012, 2.172, 20.758], [3.408, 2.26, 19.719], [6.611, 0.208, 23.259], [3.548, 5.091, 19.48], [9.051, 3.877, 20.566], [0.4, 0.444, 16.654], [2.801, 0.208, 24.781], [2.467, 6.925, 19.557], [10.446, 1.964, 22.767], [2.475, 8.959, 22.966], [8.662, 8.983, 18.869], [9.198, 5.458, 24.354], [6.61, 3.709, 23.258], [5.195, 1.964, 22.774], [2.053, 3.607, 19.111], [9.332, 1.961, 13.182], [2.8, 7.208, 24.779], [9.958, 9.241, 20.648], [2.474, 5.459, 22.968], [5.746, 8.403, 18.876], [9.098, 6.127, 18.667], [6.102, 0.101, 14.874], [6.711, 0.583, 16.35], [1.135, 3.792, 21.059], [1.088, 0.084, 21.199], [2.788, 0.967, 15.068], [1.209, 8.189, 14.631], [3.326, 8.974, 19.33], [2.422, 7.66, 17.584], [4.799, 6.099, 14.103], [5.038, 4.406, 16.534], [6.735, 2.259, 16.286], [2.89, 0.176, 17.606], [5.496, 10.409, 17.401], [9.781, 9.678, 17.537], [4.232, 10.187, 13.995], [2.841, 9.384, 12.996], [7.565, 5.628, 16.518], [6.311, 0.111, 21.094], [5.311, 8.981, 13.007], [4.446, 5.811, 15.821], [4.246, 8.898, 17.49], [8.05, 2.866, 12.297], [8.808, 4.367, 11.806], [9.034, 5.241, 17.14], [8.312, 10.433, 16.747], [1.978, 1.201, 16.514]]}, "structure_after_r2SCAN": {"cell_angstrom": [10.5, 10.5, 30.0], "elements": "O O Si Si O O O O O Si O O O Si Si Si O O Si O Si O O Si O Si O Si O O O O O O O Si Si O Si O Si Si Si O O O Si Si O Si O O O O Si O O Si O O O O O O Si O O O O O Si O Hf O O O O Hf Hf Hf O O O O O Hf O Hf O Hf O O O O Hf Hf O O Hf O O O Hf Hf Hf O O O O Hf O O Hf O O Hf Hf O O O O O O O O Hf O Hf O O O O Hf O O O Hf Hf O Hf O O Hf O O O O V O O O O O O O O O O O V Ta O O O O V Ta V O V O V", "tags": "0101110001010011111010110011101101100000001000010100000110111011010100112212122211112121211122221212111212221122211211221221111211121221222112121111111111111111111111111111", "positions_angstrom": [[4.548, 9.423, 6.259], [9.752, 3.74, 9.322], [1.286, 8.733, 8.868], [1.374, 0.942, 9.879], [8.764, 3.688, 17.813], [2.929, 1.144, 10.317], [8.358, 1.677, 8.429], [8.595, 7.397, 7.722], [8.01, 4.345, 7.534], [4.191, 6.737, 10.208], [7.079, 8.586, 5.769], [0.414, 1.443, 11.104], [4.397, 6.359, 8.646], [4.321, 5.8, 7.149], [6.021, 8.644, 11.664], [1.353, 8.94, 13.284], [8.976, 8.767, 9.838], [4.645, 5.693, 11.395], [9.672, 4.845, 10.51], [0.946, 1.65, 8.411], [9.366, 7.391, 9.112], [2.76, 8.645, 8.18], [6.771, 9.929, 10.979], [4.916, 2.726, 12.479], [8.089, 6.135, 5.543], [7.242, 4.876, 6.19], [4.516, 1.244, 12.96], [4.294, 1.831, 9.758], [5.762, 1.2, 9.545], [6.336, 0.711, 5.287], [5.023, 8.069, 10.541], [2.611, 6.992, 10.46], [6.229, 2.314, 7.326], [4.975, 7.198, 16.832], [2.476, 5.961, 12.851], [0.662, 1.818, 6.8], [0.393, 9.435, 6.193], [3.767, 2.085, 8.261], [6.037, 2.273, 5.729], [2.039, 2.406, 6.224], [8.977, 3.139, 7.998], [6.831, 1.205, 8.327], [10.182, 0.744, 12.392], [0.237, 0.528, 5.894], [6.647, 10.227, 7.706], [4.456, 2.57, 5.588], [3.451, 2.866, 6.844], [8.203, 9.167, 11.172], [1.895, 8.942, 5.751], [1.568, 6.531, 11.622], [9.952, 2.892, 6.715], [6.951, 3.549, 5.217], [3.434, 4.455, 7.126], [9.718, 8.455, 5.6], [8.378, 7.651, 6.135], [4.63, 2.943, 10.891], [0.611, 5.346, 11.084], [3.227, 8.516, 6.606], [9.143, 10.085, 12.032], [0.81, 7.874, 12.151], [0.661, 10.401, 13.356], [3.613, 6.975, 6.279], [3.989, 3.834, 13.207], [3.994, 9.246, 15.705], [6.135, 9.835, 6.209], [8.87, 6.12, 9.945], [0.512, 7.299, 9.044], [7.47, 7.861, 11.882], [0.296, 9.447, 7.806], [5.799, 5.492, 6.583], [4.001, 5.409, 12.872], [1.27, 9.811, 10.044], [1.308, 0.305, 23.338], [5.143, 9.06, 22.859], [10.484, 5.507, 16.217], [10.44, 0.309, 24.811], [1.085, 7.328, 21.065], [9.146, 2.055, 24.439], [1.308, 7.305, 23.337], [9.146, 9.054, 24.441], [6.477, 5.557, 19.138], [2.875, 5.732, 15.877], [9.021, 0.523, 20.792], [0.578, 9.682, 19.004], [5.188, 7.308, 24.817], [7.539, 7.368, 19.448], [8.0, 0.305, 24.867], [6.675, 3.817, 17.786], [2.42, 2.055, 23.055], [10.144, 5.616, 20.663], [10.199, 8.266, 16.854], [7.941, 1.997, 10.977], [10.441, 7.308, 24.812], [8.0, 3.806, 24.866], [3.893, 9.054, 24.442], [6.557, 7.306, 23.344], [3.815, 0.278, 21.022], [10.393, 5.561, 22.854], [1.285, 7.004, 16.2], [7.668, 2.056, 23.055], [1.052, 5.518, 19.08], [3.906, 7.235, 21.018], [5.21, 1.898, 20.712], [1.308, 3.806, 23.338], [5.185, 5.571, 20.719], [8.0, 7.304, 24.868], [5.189, 0.307, 24.816], [7.669, 5.556, 23.054], [6.462, 3.034, 12.927], [2.291, 0.471, 19.721], [7.671, 9.055, 23.055], [5.189, 3.807, 24.818], [3.892, 5.555, 24.444], [0.806, 2.004, 19.331], [5.885, 3.783, 21.295], [3.893, 2.054, 24.444], [4.94, 9.079, 20.8], [6.075, 2.497, 19.025], [10.394, 9.06, 22.855], [5.142, 5.56, 22.86], [8.988, 7.381, 20.922], [10.44, 3.807, 24.81], [2.748, 3.806, 24.866], [6.399, 7.321, 21.174], [2.143, 2.823, 17.218], [9.999, 2.237, 20.834], [3.379, 2.33, 19.801], [6.558, 0.304, 23.344], [3.537, 5.164, 19.579], [9.041, 3.956, 20.671], [0.466, 0.444, 16.734], [2.748, 0.305, 24.866], [2.467, 7.001, 19.65], [10.393, 2.06, 22.853], [2.422, 9.056, 23.051], [8.705, 9.021, 18.928], [9.144, 5.555, 24.44], [6.557, 3.806, 23.344], [5.142, 2.061, 22.86], [2.039, 3.67, 19.175], [9.366, 1.909, 13.2], [2.747, 7.305, 24.865], [9.953, 9.31, 20.722], [2.42, 5.556, 23.053], [5.752, 8.45, 18.943], [9.108, 6.187, 18.757], [6.132, 0.172, 14.908], [6.792, 0.583, 16.388], [1.114, 3.872, 21.137], [1.06, 0.189, 21.276], [2.844, 0.985, 15.115], [1.245, 8.142, 14.674], [3.345, 9.047, 19.388], [2.5, 7.678, 17.648], [4.861, 6.086, 14.099], [5.146, 4.463, 16.556], [6.857, 2.258, 16.428], [2.953, 0.235, 17.674], [5.586, 10.435, 17.447], [9.84, 9.688, 17.595], [4.273, 10.187, 14.044], [2.897, 9.333, 13.06], [7.668, 5.634, 16.574], [6.273, 0.205, 21.17], [5.367, 8.963, 13.083], [4.544, 5.861, 15.835], [4.294, 8.928, 17.565], [8.107, 2.811, 12.298], [8.848, 4.322, 11.81], [9.112, 5.255, 17.253], [8.389, 10.38, 16.74], [2.034, 1.226, 16.565]]}, "run_times": ["melt and quench of 2 cells with the learned potential PET-MAD, 64 runs (172 atoms): 4,335 to 5,712 s each on 4 vCPUs (AMD EPYC).", "r²SCAN relaxation, 128 runs (172 atoms): 114 to 1,247 s each on 16 vCPUs (AMD EPYC, Intel Xeon).", "HSE06 single point, 4 runs (172 atoms): 740 to 2,369 s each on 16 vCPUs (AMD EPYC, Intel Xeon)."]}